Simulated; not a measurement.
{"formula": "K2Zn2SbAs", "space_group": "P-6m2", "property": "orbital make-up of the electronic states", "method": {"name": "r²SCAN+rVV10, with Löwdin's projections of the states", "program": "our DFT code", "known_error": "In our tests on 61 crystals, our DFT code and VASP agreed within 0.05 eV on a centre and 1 point on a share nine times in ten, but another choice of orbitals often changes a share by 10 to 60% of itself, and typically moves a centre by 0.1 eV, or by 0.3 for an early metal's d and 0.7 for a metal's p."}, "notes": ["Our DFT code projects the states on free atoms' orbitals, made orthogonal by Löwdin's method, and our own script averages over energy, so counts and shares are approximate.", "A shell's centre is the mean energy of the middle 80% of its filled states, over all its element's atoms, and its marks are the means around their 10% and 90% points. Its count includes its share of the bonds, so a formally empty shell has one too.", "In our tests against measurement (in arXiv:1505.05245 and arXiv:2007.11150), r²SCAN put the d states of Zn and Cd 1.6 to 3.2 eV too high.", "Energies are from the valence-band top, and states are counted down to −17 eV. A shell may have gaps between its marks, so its centre is a mean and needn't be a level. Weight in a distant band can pull a mark far out, and the centre too.", "The shares of the highest filled and the lowest empty state are means over any states that are degenerate with them. Those within 0.3 eV can differ, since a flatter band nearby can outweigh that state.", "These states are calculated without spin–orbit coupling, which would split Sb 5p, and could mix or swap the make-up of the band edges."], "caution": "Some of these results are doubtful; see the notes after them.", "structure": {"cell": {"a": 4.369, "c": 10.223}, "sites": [["K", "2g", 0, 0, 0.2417], ["Zn", "1c", "1/3", "2/3", 0], ["Zn", "1f", "2/3", "1/3", 0.5], ["Sb", "1d", "1/3", "2/3", 0.5], ["As", "1e", "2/3", "1/3", 0]], "relaxed_in": "r²SCAN+rVV10", "starting_structure": "a calculated one from the Open Quantum Materials Database"}, "values": {"filled_shells": {"K 3p": {"electrons_per_atom": 6.0, "centre_eV": -14.75, "lower_mark_eV": -14.8, "upper_mark_eV": -14.7}, "Zn 3d": {"electrons_per_atom": 10.0, "centre_eV": -7.52, "lower_mark_eV": -7.7, "upper_mark_eV": -7.3}, "Sb 5s": {"electrons_per_atom": 1.7, "centre_eV": -9.32, "lower_mark_eV": -10.3, "upper_mark_eV": -5.2}, "Sb 5p": {"electrons_per_atom": 4.7, "centre_eV": -2.18, "lower_mark_eV": -5.2, "upper_mark_eV": -0.9}, "As 4s": {"electrons_per_atom": 1.8, "centre_eV": -10.74, "lower_mark_eV": -11.2, "upper_mark_eV": -7.5}, "As 4p": {"electrons_per_atom": 4.7, "centre_eV": -2.33, "lower_mark_eV": -5.0, "upper_mark_eV": -1.2}}, "shares_within_0.3_eV_of_the_valence_band_top_percent": {"Sb 5p": 85, "Zn 3d": 4, "the rest": 10}, "shares_within_0.3_eV_of_the_conduction_band_bottom_percent": {"As 4s": 30, "As 4p": 7, "Sb 5p": 1, "Sb 5s": 1, "Zn 3d": 1, "the rest": 60}, "shares_of_the_highest_filled_state_percent": {"Sb 5p": 85, "Zn 3d": 4, "As 4p": 1, "the rest": 10}, "shares_of_the_lowest_empty_state_percent": {"As 4s": 34, "Sb 5s": 1, "the rest": 64}}, "ground_state": {"method": "r²SCAN+rVV10", "program": "our DFT code", "energy_above_hull_meV_per_atom": 28, "magnetic_order": "none"}, "notes_on_the_results": {"notes": ["The highest energy at which K 3p holds most of the states is −14.70 eV, and the next band begins 3.30 eV above that.", "At the conduction-band bottom the band is so light that few k-points lie near it, so the shares within 0.3 eV of it may be off by 10 points.", "The rest of the states lies in shells that aren't named, such as most elements' outer s, or in no orbital, as between the atoms. At the conduction-band bottom it is so large that the named shells are a poor description. Most metals' empty p shells aren't projected on, so their neighbours' counts and shares take in part of that weight.", "The remaining notes are on the crystal's structure and ground state.", "In r²SCAN+rVV10, a gap as narrow as this crystal's is often half the real one, or less."]}, "run_times": {"this_property": ["Our DFT code, r²SCAN+rVV10 single point with density of states (6 atoms, 324 k-points, 1,350-point k-mesh for the density of states): 20 s on 16 vCPUs (Intel Xeon)."]}}